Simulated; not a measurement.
{"fragment": "SiF3", "formula": "SiF3", "face": "NiSi₂(111)", "about": "Part of a network of reactions for the thermal atomic layer deposition of NiSi2 on itself. The slab was cut from the crystal at rev-vdW-DF2's lattice (a = 5.437 Å), and is 10.9 Å thick, with its lowest 50% of atoms held and Si outermost. In rev-vdW-DF2 it had the lowest surface energy of 18 endings of 9 low-index faces that aren't polar, each in its smallest cell, at chemical potentials midway between those of the film's equilibria with its two neighbouring solids. In rev-vdW-DF2's tests of this slab with Cl, CO and an adatom, a finer k-mesh than the energies' moved an energy of adsorption by up to 0.02 eV (2.5%), a wider cell (where the site was the same) by 0.009 eV (1.1%), and more held layers by 0.01 eV (1.2%), where the percentages are of those energies' mean size.", "method": "Plane-wave PAW DFT. rev-vdW-DF2 made the structures and vibrations, from starts that learned potentials proposed, and r²SCAN+rVV10, optB88-vdW and RPBE are single points on those structures. optB88-vdW is close kin to rev-vdW-DF2, so their agreement shows little, and RPBE has no dispersion, so it binds large fragments too weakly. A star marks what is adsorbed. Each fragment is alone in its cell on a clean face, where a film that grows is crowded and rough. Energies are electronic, with no zero-point energy unless they say so. The slab is Ni36Si72, with its lowest 54 atoms held, in a cell of 1.15 nm² by 27.5 Å, with a dipole correction. Its k-mesh is 2×2 shifted for structures and 3×3 shifted for energies, which are extrapolated from a Gaussian smearing of 0.2 eV. Each energy had a search for lower electronic states. rev-vdW-DF2's also tested for a magnet, and the other methods have spin only where it found one. Free molecules and solids were relaxed in rev-vdW-DF2 too, in cells and meshes of their own, and each method has one cutoff for them and the slab. Atoms count as bonded within 1.22 times the sum of their covalent radii plus 0.1 Å, and hollows of different stacking aren't told apart. Wavenumbers are with the slab held still, so by the reduced mass the stretch of a bond to one of its atoms is too low, by up to about half where that atom is much the lighter.", "search": "The learned potential PET-MAD relaxed 112 starts, which were made by docking it at random sites. It then tried 64 changes to the lowest. Another learned potential relaxed 144 more starts. DFT relaxed 4 of the proposed structures.", "known_errors": ["Against 9 binding energies of H, O and small molecules on Ru, Rh and Ir, derived from measurements, the mean absolute error was 0.33 eV (29% of the mean size) in rev-vdW-DF2, 0.49 (43%) in r²SCAN+rVV10, 0.33 (29%) in optB88-vdW and 0.29 (25%) in RPBE. In rev-vdW-DF2, all of them were too strong. RPBE's error is mostly that of NH₃ and two alkanes, which it binds too weakly or not at all. In rev-vdW-DF2, 7 differences between them of over 0.2 eV (0.61 on average) were 25% off, and 100% had the right sign. So rev-vdW-DF2 missed our pass mark (0.2 eV and 25%, with differences under 50% off and 85% right in sign). Trends between faces are barely tested. No measured case had a halogen, a precursor or a large ligand, or was on Mo or a compound.", "A random 75 early fragments were searched again, about three times as hard and from another seed. In rev-vdW-DF2 that found a state over 0.1 eV lower (3% of a mean formation energy) in 6 of them, by at most 0.8 eV. The larger ones among them had had about 50 to 65 starts on PET-MAD, where later ones have 112."], "first_starts_that_became_something_else_on_PET-MAD": {"SiF2* + F*": 12}, "formation_energy_eV": {"reaction": "3 HF(g) + SiH4(g) → SiF3* + 3.5 H2(g)", "rev-vdW-DF2": -4.41, "r²SCAN+rVV10": -4.76, "optB88-vdW": -4.62, "RPBE": -3.65, "range": "1.11 eV, 25% of their mean size (0.35 eV without RPBE)", "signs": "agree"}, "in_rev-vdW-DF2": {"bonded": "Si to 1 Si", "bonds_to_the_slab_Å": {"Si2–Si(s)": [2.33]}, "own_bonds_Å": {"F1–Si2": 1.6, "Si2–F3": 1.6, "Si2–F4": 1.6}, "bader_charge_e": -0.28, "bader_charges_e": {"F1": -0.85, "Si2": 2.27, "F3": -0.85, "F4": -0.85}, "work_function_eV": {"clean": 4.74, "with_it": 5.21}, "largest_move_of_a_slab_atom_Å": 0.04, "wavenumbers_cm-1": "27 28 32 149 149 159 294 295 434 788 898 899", "structure_Å": "F1 0.00 0.00 2.89; Si2 0.00 -1.48 2.30; F3 1.27 -2.23 2.90; F4 -1.29 -2.22 2.89; Si(s) 0.01 -1.50 -0.03"}, "run_times": ["a search for a fragment's poses with the learned potential PET-MAD (112 atoms): 1,472 s on 16 vCPUs (Intel Xeon).", "relaxations with a learned potential, and not DFT (112 atoms): 21 s on one shared H100.", "rev-vdW-DF2 relaxation of a slab, 5 runs (108 to 112 atoms): 33 to 131 s each on 16 vCPUs (AMD EPYC).", "rev-vdW-DF2 single point on a slab, with a search for lower electronic states, 3 runs (108 to 112 atoms): 26 to 352 s each on 16 vCPUs (AMD EPYC).", "r²SCAN+rVV10 single point on a slab, with a search for lower electronic states, 2 runs (108 to 112 atoms): 128 to 148 s each on 16 vCPUs (AMD EPYC).", "optB88-vdW single point on a slab, with a search for lower electronic states, 2 runs (108 to 112 atoms): 47 to 48 s each on 16 vCPUs (AMD EPYC).", "RPBE single point on a slab, with a search for lower electronic states, 2 runs (108 to 112 atoms): 45 to 47 s each on 16 vCPUs (AMD EPYC).", "rev-vdW-DF2 force constants of an adsorbate by finite differences in the DFT code (112 atoms): 1,138 s on 16 vCPUs (Intel Xeon)."]}